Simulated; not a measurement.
{"formula": "Ac2AsH3", "space_group": "C2/m", "property": "band gap", "method": {"name": "HSE06, without phonons or spin–orbit coupling, but for the values that name the coupling", "program": "dft", "known_error": "In our tests on 150 semiconductors to which it gave 1 to 4 eV, HSE06 missed the measured gap by 0.3 eV on average, and was up to about 1 eV too narrow in ionic ones."}, "notes": ["HSE06's band edges were sought on its k-mesh, at points where the ground state's bands lie at or near their edges, and where its own levels pointed to a narrower gap. So a place that symmetry doesn't fix is usually taken from those bands, and is only rough.", "The change that spin–orbit coupling makes to the gap is from HSE06 made self-consistent with it.", "Coordinates of k are in the reciprocal axes of the conventional cell."], "structure": {"cell": {"a": 16.011, "b": 4.194, "c": 7.709, "beta": 115.77}, "sites": [["Ac", "4i", 0.0254, 0, 0.2541], ["Ac", "4i", 0.2891, 0, 0.2874], ["As", "4i", 0.3697, 0, 0.9577], ["H", "4i", 0.0958, 0, 0.6244], ["H", "4i", 0.1949, 0, 0.4822], ["H", "4i", 0.4347, 0, 0.5772]], "relaxed_in": "r²SCAN", "starting_structure": "a calculated one from the Alexandria database"}, "values": {"band_gap_eV": 1.77, "gap_type": "indirect", "valence_top_at": "near k = (0.08, 0.09, 0)", "conduction_bottom_at": "zone-boundary point k = (1, 0, −0.5)", "least_direct_gap_eV": 1.91, "least_direct_gap_at": "zone-boundary point k = (1, 0, −0.5)", "band_gap_with_spin_orbit_eV": 1.73, "least_direct_gap_with_spin_orbit_eV": 1.88}, "ground_state": {"method": "r²SCAN", "program": "dft", "energy_above_hull_meV_per_atom": 45, "band_gap_eV": 1.56, "band_gap_with_spin_orbit_eV": 1.53, "magnetic_order": "none"}, "run_times": {"this_property": ["HSE06 single point with band energies, 2 runs (12 atoms): 12 s (16 k-points, bands at 2 k-points) and 32 s (48 k-points, bands at 11 k-points) on 16 vCPUs (Intel Xeon).", "HSE06+SOC single point with band energies (12 atoms, 16 k-points, bands at 2 k-points): 6.7 min on 32 vCPUs (Intel Xeon).", "Together these used 3.8 vCPU-hours."]}}